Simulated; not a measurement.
{"formula": "CdTe", "space_group": "F-43m", "property": "the gap and the moments in a hybrid functional", "method": {"name": "a hybrid functional, starting from the crystal as relaxed in r²SCAN+rVV10", "program": "dft", "settings": {"hybrid": "B3LYP"}, "run_in": "B3LYP", "as_run": ["The DFT code calculated the crystal as relaxed in r²SCAN+rVV10, with no atom moved, in B3LYP, which has 20% exact exchange at every range, with parameters fitted to molecules."], "in_general": "Bands and any moments are made self-consistent in the hybrid from the ground state's magnetic order, with atoms held and without spin–orbit coupling. The less a crystal screens, the more exact exchange it needs. In our tests against 125 nonmagnetic solids' measured gaps, HSE06 was mostly nearer where PBE0 gave under 5 eV, which averaged 0.5 too wide. PBE0 was nearer above. Beyond 6.5 eV both fell short. The DFT code gives the levels and the moments, and our own scripts find the band edges among them.", "caveats": ["Spin–orbit coupling, which is left out, may narrow this gap. In our tests on 257 tellurides, pooled over methods from PBE and r²SCAN to hybrids and G₀W₀, it took 0.2 eV off the gap in the median, and up to 0.6."]}, "notes": ["The DFT code calculated the crystal as relaxed in r²SCAN+rVV10, with no atom moved, in B3LYP, which has 20% exact exchange at every range, with parameters fitted to molecules."], "values": {"band_gap_by_B3LYP_in_eV": 1.75}, "structure": {"cell": {"a": 6.52}, "sites": [["Cd", "4a", 0, 0, 0], ["Te", "4c", 0.25, 0.25, 0.25]], "relaxed_in": "r²SCAN+rVV10", "starting_structure": "a measured one from the Crystallography Open Database"}, "notes_on_the_results": {"notes": ["Band gap (B3LYP): 1.75 eV, direct, at Γ. Spin–orbit coupling, which is left out, may narrow this gap. In our tests on 257 tellurides, pooled over methods from PBE and r²SCAN to hybrids and G₀W₀, it took 0.2 eV off the gap in the median, and up to 0.6. r²SCAN+rVV10's own gap is 1.17 eV, and direct."]}, "run_times": {"this_calculation": ["B3LYP single point (2 atoms, 6×6×6 k-mesh): 13 s on 16 vCPUs (Intel Xeon)."]}}